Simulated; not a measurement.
{"material": "Sc₂Pt on InGaP₂(110)", "family": "metallic compounds on III–V and II–VI semiconductors", "design": {"semiconductor": "InGaP2", "face": "(110)", "contact": "Sc2Pt"}, "name": "Sc₂Pt on InGaP₂(110)", "semiconductor": "InGaP2", "semiconductor_face": "(110)", "contact": "Sc2Pt", "contact_structure": "relaxed from COD 2106085", "contact_space_group": "Pnma", "spin": "none, so any magnetic order is left out", "terminating_element": null, "segregated_element": null, "method": "Periodic cells of alternating semiconductor and contact, each with two interfaces and its own orientation of the contact, which takes the strain. The learned potential PET-MAD chose each cell's endings and arrangement. Our DFT code then relaxed all but the semiconductor's middle in r²SCAN (PAW, 480 eV). A barrier joins r²SCAN's Fermi level to the bulk's HSE06 band edges through the electrostatic potential in that middle, with spin–orbit coupling in the valence edge. It and the interface energy are means of the cell's two interfaces. The interface energy is against the bulk semiconductor and the strained contact, whose strain energy is the learned potential's, at the chemical potentials given, which are in the middle of any range that is left free, and against the pure element for any added atoms. That with no reservoir has each cell at the potentials that favour it least, of those that the two crystals allow with the difference between the two mixed elements held as given. A relaxation has settled once its forces are under 0.12 eV/Å and the next step promises under 0.03 eV, or once they are under 0.35 eV/Å and two steps have gained under 0.03 eV.", "check_against_measurements": {"summary": "This method failed its comparison with measurements on such contacts. Against 47 published barriers of cleanly laid contacts on III–V crystals, nearly all pure metals and two on an antimony-covered face, it was 0.30 eV off (root mean square), and 0.19 eV too low on average. The difference between two contacts on one crystal was 0.22 eV off, which is worse than the 0.17 eV of predicting none, though the difference between two semiconductors under one metal did beat that. These compounds, the ordered alloys and interface energies are unchecked. So these values are this method's, and aren't known to be a real contact's.", "properties": {}}, "notes": ["every interface is clean and at 0 K; the search lets the outer 3 to 4 Å of each crystal mix, which for a reactive metal can take up most or all of the contact, as that may be only 11 Å thick", "the search is short and can miss the lowest arrangement, and the barriers have no image lowering or band bending", "the k-mesh is shifted to leave out the zone's centre, so states at a band's very edge aren't sampled; a negative barrier means that the Fermi level lies in the band, and its size is rough", "VASP supplied the band edges' small steps from the k-mesh to the true extrema, and the spin–orbit shift", "the two mixed elements' chemical potentials differ as the energies of formation of InP and GaP do, or as nearly as the contact allows", "InGaP₂ is an ordered crystal, which stands for the alloy with equal parts"], "caution": "Some of these results are doubtful; see the notes after them.", "electron_barrier_eV": 0.76, "hole_barrier_eV": 0.98, "hse06_band_gap_eV": 1.73, "interface_energy_J_per_m2": -0.55, "interface_energy_with_no_reservoir_J_per_m2": -0.33, "values_are": "means over the cells", "cells_without_a_result": 0, "barrier_standard_error_eV": 0.21, "barrier_standard_error_is": "from these cells' scatter", "chemical_potentials_against_the_elements_eV": {"In": -0.35, "Ga": -0.64, "P": -0.35, "Sc": -0.81, "Pt": -1.61}, "cells": [{"contact_face": "(001)", "contact_strains_percent": [3.5, -0.8], "area_angstrom2": 91.5, "formula": "Ga26In26P56Pt18Sc37", "electron_barrier_eV": 0.96, "hole_barrier_eV": 0.77, "interface_energy_J_per_m2": -0.43, "rough_electron_barriers_at_the_semiconductors_upper_and_lower_faces_from_the_field_in_its_middle_eV": [0.61, 1.31], "k_mesh": [4, 2, 1], "largest_force_eV_per_angstrom": 0.108, "relaxation_settled": true, "thickest_mixed_layer_angstrom": 4.7, "contact_atoms": 55, "contact_atoms_over_3.6_angstrom_from_the_semiconductors": 8, "structure_from_the_learned_potential": {"lattice_angstrom": [[8.004, 0.0, 0.0], [0.0, 11.427, 0.0], [0.744, 3.949, 38.489]], "species": ["Sc", "Sc", "Sc", "Sc", "Pt", "Pt", "Pt", "Sc", "Sc", "In", "Sc", "Sc", "P", "P", "In", "P", "P", "P", "Sc", "In", "Sc", "Sc", "Sc", "P", "P", "P", "P", "Ga", "Ga", "Ga", "Ga", "In", "In", "P", "In", "P", "In", "P", "P", "Ga", "P", "Ga", "P", "Ga", "P", "Ga", "P", "P", "In", "P", "In", "P", "In", "P", "In", "Ga", "P", "Ga", "P", "Ga", "P", "Ga", "P", "P", "In", "P", "In", "P", "In", "P", "In", "Ga", "P", "Ga", "P", "Ga", "P", "Ga", "P", "P", "In", "P", "In", "P", "In", "P", "In", "Ga", "P", "Ga", "P", "Ga", "P", "Ga", "P", "P", "P", "P", "P", "In", "In", "In", "In", "Ga", "Ga", "Ga", "P", "P", "Ga", "P", "P", "P", "In", "P", "In", "P", "Sc", "Sc", "Sc", "Ga", "Sc", "Pt", "Sc", "P", "Pt", "P", "In", "P", "Pt", "Pt", "Sc", "Sc", "Sc", "Sc", "Pt", "Pt", "Sc", "Ga", "P", "Sc", "Sc", "Sc", "Pt", "Pt", "Pt", "Sc", "Sc", "Sc", "Sc", "Sc", "Sc", "Pt", "Pt", "Pt", "Sc", "Sc", "Sc", "Sc", "Sc", "Sc", "Pt", "Pt", "Pt"], "cartesian_positions_angstrom": [[1.501, 11.68, -16.288], [4.047, 7.917, -16.184], [6.9, 4.126, -16.082], [7.119, 7.079, -14.926], [7.759, 1.837, -14.949], [2.219, 9.413, -14.857], [4.767, 5.673, -14.91], [2.137, 3.328, -14.821], [4.252, 11.058, -14.68], [5.194, 2.484, -14.078], [7.701, 10.335, -14.006], [2.309, 6.56, -13.71], [0.223, 4.883, -13.799], [1.684, 1.014, -13.668], [5.121, 8.33, -13.32], [3.735, 4.422, -12.94], [2.737, 8.759, -12.524], [5.13, 0.378, -12.27], [6.026, 5.397, -12.212], [7.909, 7.843, -11.993], [7.537, 1.275, -11.962], [2.658, 11.191, -11.588], [1.474, 3.832, -11.599], [0.27, 10.241, -11.465], [6.944, 3.499, -10.95], [1.697, 1.602, -10.104], [6.342, 6.966, -10.123], [5.25, 0.541, -9.705], [2.428, 6.059, -9.699], [7.901, 5.3, -9.658], [7.884, 11.461, -9.501], [5.643, 2.79, -8.262], [2.269, 8.381, -8.265], [4.168, 10.224, -8.2], [6.111, 8.545, -8.058], [3.781, 4.615, -8.13], [1.921, 2.899, -7.928], [0.225, 9.948, -7.82], [7.764, 4.168, -7.672], [8.004, 0.0, -6.003], [6.003, 7.021, -6.003], [8.004, 5.714, -6.003], [6.003, 1.308, -6.003], [4.002, 0.0, -6.003], [2.001, 7.021, -6.003], [4.002, 5.714, -6.003], [2.001, 1.308, -6.003], [8.004, 10.119, -4.002], [6.003, 8.57, -4.002], [8.004, 4.406, -4.002], [6.003, 2.857, -4.002], [4.002, 10.119, -4.002], [2.001, 8.57, -4.002], [4.002, 4.406, -4.002], [2.001, 2.857, -4.002], [8.004, 0.0, -2.001], [6.003, 7.021, -2.001], [8.004, 5.714, -2.001], [6.003, 1.308, -2.001], [4.002, 0.0, -2.001], [2.001, 7.021, -2.001], [4.002, 5.714, -2.001], [2.001, 1.308, -2.001], [8.004, 10.119, 0.0], [6.003, 8.57, 0.0], [8.004, 4.406, 0.0], [6.003, 2.857, 0.0], [4.002, 10.119, 0.0], [2.001, 8.57, 0.0], [4.002, 4.406, 0.0], [2.001, 2.857, 0.0], [8.004, 0.0, 2.001], [6.003, 7.021, 2.001], [8.004, 5.714, 2.001], [6.003, 1.308, 2.001], [4.002, 0.0, 2.001], [2.001, 7.021, 2.001], [4.002, 5.714, 2.001], [2.001, 1.308, 2.001], [8.004, 10.119, 4.002], [6.003, 8.57, 4.002], [8.004, 4.406, 4.002], [6.003, 2.857, 4.002], [4.002, 10.119, 4.002], [2.001, 8.57, 4.002], [4.002, 4.406, 4.002], [2.001, 2.857, 4.002], [8.004, 0.0, 6.003], [6.003, 7.021, 6.003], [8.004, 5.714, 6.003], [6.003, 1.308, 6.003], [4.002, 0.0, 6.003], [2.001, 7.021, 6.003], [4.002, 5.714, 6.003], [2.001, 1.308, 6.003], [4.01, 4.386, 7.896], [8.0, 9.975, 7.907], [3.996, 10.075, 8.016], [0.002, 4.463, 8.008], [6.045, 2.902, 7.962], [1.976, 2.892, 7.968], [5.974, 8.459, 8.128], [2.021, 8.463, 8.14], [4.013, 5.756, 9.764], [-0.066, 11.326, 9.776], [4.068, 11.491, 9.912], [1.913, 1.264, 9.986], [6.067, 1.388, 9.983], [7.991, 5.672, 10.068], [1.995, 7.012, 10.283], [5.961, 7.09, 10.308], [3.956, 4.046, 11.4], [1.364, 3.398, 11.551], [-0.119, 10.117, 11.973], [6.623, 4.103, 12.19], [4.264, 10.704, 12.206], [1.857, 11.679, 12.444], [6.369, 0.701, 12.412], [3.347, 6.38, 12.609], [0.837, 8.359, 13.287], [5.939, 8.521, 12.833], [3.184, 8.966, 13.361], [3.719, 2.902, 13.588], [5.726, 6.062, 13.814], [0.22, 2.352, 13.807], [6.032, 1.515, 14.81], [1.149, 4.754, 14.973], [2.126, 1.39, 14.962], [3.783, 5.181, 15.003], [7.626, 7.077, 15.086], [3.976, 10.973, 15.042], [2.296, 7.62, 15.58], [0.138, 11.248, 15.433], [6.338, 4.073, 15.472], [6.075, 9.434, 15.728], [4.056, 2.484, 16.194], [5.352, 6.926, 16.42], [0.339, 2.85, 17.142], [2.242, 10.035, 16.978], [-0.034, 8.696, 17.481], [3.064, 4.657, 17.542], [5.857, 1.028, 17.508], [2.892, 7.572, 18.263], [5.744, 3.862, 18.196], [0.268, 11.467, 18.264], [7.868, 5.484, 18.102], [2.572, 1.299, 18.06], [4.789, 9.445, 18.114], [2.039, 9.857, 19.711], [4.888, 6.143, 19.51], [7.495, 2.302, 19.738], [6.982, 7.733, 19.75], [1.651, 3.78, 19.63], [4.364, 11.53, 19.761], [1.723, 6.659, 20.441], [4.355, 2.946, 20.326], [6.951, 10.524, 20.378], [7.053, 4.854, 21.559], [1.732, 1.029, 21.464], [4.462, 8.657, 21.336], [1.896, 9.645, 22.326], [4.457, 5.725, 22.063], [6.982, 2.017, 22.362]]}, "structure_relaxed_in_r2scan": {"lattice_angstrom": [[8.004, 0.0, 0.0], [0.0, 11.427, 0.0], [0.746, 3.936, 38.483]], "species": ["Sc", "Sc", "Sc", "Sc", "Pt", "Pt", "Pt", "Sc", "Sc", "In", "Sc", "Sc", "P", "P", "In", "P", "P", "P", "Sc", "In", "Sc", "Sc", "Sc", "P", "P", "P", "P", "Ga", "Ga", "Ga", "Ga", "In", "In", "P", "In", "P", "In", "P", "P", "Ga", "P", "Ga", "P", "Ga", "P", "Ga", "P", "P", "In", "P", "In", "P", "In", "P", "In", "Ga", "P", "Ga", "P", "Ga", "P", "Ga", "P", "P", "In", "P", "In", "P", "In", "P", "In", "Ga", "P", "Ga", "P", "Ga", "P", "Ga", "P", "P", "In", "P", "In", "P", "In", "P", "In", "Ga", "P", "Ga", "P", "Ga", "P", "Ga", "P", "P", "P", "P", "P", "In", "In", "In", "In", "Ga", "Ga", "Ga", "P", "P", "Ga", "P", "P", "P", "In", "P", "In", "P", "Sc", "Sc", "Sc", "Ga", "Sc", "Pt", "Sc", "P", "Pt", "P", "In", "P", "Pt", "Pt", "Sc", "Sc", "Sc", "Sc", "Pt", "Pt", "Sc", "Ga", "P", "Sc", "Sc", "Sc", "Pt", "Pt", "Pt", "Sc", "Sc", "Sc", "Sc", "Sc", "Sc", "Pt", "Pt", "Pt", "Sc", "Sc", "Sc", "Sc", "Sc", "Sc", "Pt", "Pt", "Pt"], "cartesian_positions_angstrom": [[1.5, 11.668, -16.298], [4.082, 7.955, -16.181], [6.928, 4.164, -16.082], [7.162, 7.131, -14.945], [7.764, 1.855, -14.951], [2.231, 9.391, -14.882], [4.752, 5.698, -14.905], [2.159, 3.35, -14.853], [4.265, 11.045, -14.594], [5.208, 2.505, -14.068], [7.733, 10.32, -14.006], [2.279, 6.592, -13.729], [0.245, 4.867, -13.809], [1.74, 1.007, -13.687], [5.145, 8.316, -13.32], [3.719, 4.438, -12.93], [2.789, 8.762, -12.521], [5.091, 0.454, -12.202], [6.055, 5.422, -12.256], [7.928, 7.848, -12.031], [7.549, 1.253, -12.018], [2.662, 11.19, -11.527], [1.496, 3.743, -11.644], [0.248, 10.25, -11.477], [6.96, 3.493, -11.021], [1.601, 1.584, -10.08], [6.406, 6.995, -10.143], [5.271, 0.601, -9.743], [2.373, 6.035, -9.576], [7.854, 5.248, -9.678], [7.804, 11.455, -9.493], [5.608, 2.756, -8.261], [2.276, 8.418, -8.254], [4.175, 10.242, -8.221], [6.098, 8.553, -8.054], [3.773, 4.614, -8.124], [1.917, 2.895, -7.928], [0.214, 9.937, -7.812], [7.744, 4.149, -7.669], [8.004, 0.0, -6.003], [6.003, 7.021, -6.003], [8.004, 5.714, -6.003], [6.003, 1.308, -6.003], [4.002, 0.0, -6.003], [2.001, 7.021, -6.003], [4.002, 5.714, -6.003], [2.001, 1.308, -6.003], [8.004, 10.119, -4.002], [6.003, 8.57, -4.002], [8.004, 4.406, -4.002], [6.003, 2.857, -4.002], [4.002, 10.119, -4.002], [2.001, 8.57, -4.002], [4.002, 4.406, -4.002], [2.001, 2.857, -4.002], [8.004, 0.0, -2.001], [6.003, 7.021, -2.001], [8.004, 5.714, -2.001], [6.003, 1.308, -2.001], [4.002, 0.0, -2.001], [2.001, 7.021, -2.001], [4.002, 5.714, -2.001], [2.001, 1.308, -2.001], [8.004, 10.119, 0.0], [6.003, 8.57, 0.0], [8.004, 4.406, 0.0], [6.003, 2.857, 0.0], [4.002, 10.119, 0.0], [2.001, 8.57, 0.0], [4.002, 4.406, 0.0], [2.001, 2.857, 0.0], [8.004, 0.0, 2.001], [6.003, 7.021, 2.001], [8.004, 5.714, 2.001], [6.003, 1.308, 2.001], [4.002, 0.0, 2.001], [2.001, 7.021, 2.001], [4.002, 5.714, 2.001], [2.001, 1.308, 2.001], [8.004, 10.119, 4.002], [6.003, 8.57, 4.002], [8.004, 4.406, 4.002], [6.003, 2.857, 4.002], [4.002, 10.119, 4.002], [2.001, 8.57, 4.002], [4.002, 4.406, 4.002], [2.001, 2.857, 4.002], [8.004, 0.0, 6.003], [6.003, 7.021, 6.003], [8.004, 5.714, 6.003], [6.003, 1.308, 6.003], [4.002, 0.0, 6.003], [2.001, 7.021, 6.003], [4.002, 5.714, 6.003], [2.001, 1.308, 6.003], [4.009, 4.383, 7.901], [8.001, 9.983, 7.914], [4.002, 10.089, 8.026], [0.005, 4.469, 8.014], [6.048, 2.909, 7.947], [1.975, 2.885, 7.968], [5.975, 8.469, 8.128], [2.028, 8.469, 8.14], [4.011, 5.755, 9.779], [-0.064, 11.355, 9.773], [4.086, 11.493, 9.941], [1.933, 1.269, 9.99], [6.075, 1.42, 9.98], [7.982, 5.658, 10.112], [1.995, 7.013, 10.272], [5.954, 7.098, 10.305], [3.967, 4.058, 11.432], [1.366, 3.395, 11.555], [-0.159, 10.138, 11.937], [6.641, 4.105, 12.239], [4.278, 10.676, 12.211], [1.856, 11.634, 12.44], [6.344, 0.709, 12.4], [3.289, 6.404, 12.618], [0.822, 8.448, 13.31], [5.931, 8.509, 12.791], [3.194, 8.955, 13.365], [3.718, 2.891, 13.586], [5.722, 6.069, 13.82], [0.233, 2.334, 13.813], [6.026, 1.466, 14.812], [1.136, 4.772, 14.952], [2.14, 1.376, 14.924], [3.778, 5.179, 15.023], [7.628, 7.089, 15.049], [3.933, 10.945, 15.059], [2.275, 7.668, 15.563], [0.191, 11.219, 15.417], [6.314, 4.039, 15.467], [6.063, 9.472, 15.746], [4.019, 2.477, 16.218], [5.349, 6.953, 16.416], [0.331, 2.839, 17.116], [2.24, 10.025, 17.005], [-0.019, 8.659, 17.488], [3.037, 4.654, 17.582], [5.877, 0.997, 17.484], [2.923, 7.512, 18.226], [5.714, 3.836, 18.159], [0.296, 11.465, 18.274], [7.84, 5.484, 18.134], [2.586, 1.316, 18.095], [4.819, 9.427, 18.14], [2.077, 9.832, 19.706], [4.904, 6.148, 19.519], [7.492, 2.28, 19.731], [6.973, 7.742, 19.751], [1.656, 3.749, 19.638], [4.387, 11.509, 19.776], [1.711, 6.671, 20.43], [4.382, 2.938, 20.335], [6.986, 10.523, 20.386], [7.048, 4.863, 21.592], [1.761, 1.019, 21.401], [4.51, 8.684, 21.314], [1.919, 9.664, 22.294], [4.445, 5.661, 22.057], [7.01, 2.036, 22.362]]}}, {"contact_face": "(011)", "contact_strains_percent": [5.8, 4.7], "area_angstrom2": 68.6, "formula": "Ga18In17P41Pt13Sc26", "electron_barrier_eV": 0.55, "hole_barrier_eV": 1.18, "interface_energy_J_per_m2": -0.67, "k_mesh": [4, 4, 1], "largest_force_eV_per_angstrom": 0.075, "relaxation_settled": true, "thickest_mixed_layer_angstrom": 3.7, "contact_atoms": 39, "contact_atoms_over_3.6_angstrom_from_the_semiconductors": 8, "structure_from_the_learned_potential": {"lattice_angstrom": [[4.002, 5.714, 0.0], [-8.004, 5.714, 0.0], [1.36, 3.308, 36.108]], "species": ["Sc", "Sc", "Pt", "P", "Pt", "Pt", "Pt", "P", "Sc", "Sc", "Sc", "Sc", "Sc", "P", "Sc", "P", "Pt", "P", "P", "P", "Ga", "Ga", "Ga", "In", "In", "In", "P", "P", "P", "Ga", "P", "Ga", "P", "Ga", "P", "P", "In", "P", "In", "P", "In", "Ga", "P", "Ga", "P", "Ga", "P", "P", "In", "P", "In", "P", "In", "Ga", "P", "Ga", "P", "Ga", "P", "P", "In", "P", "In", "P", "In", "Ga", "P", "Ga", "P", "Ga", "P", "P", "P", "P", "In", "In", "In", "Ga", "Ga", "Ga", "P", "P", "P", "Sc", "P", "In", "P", "Sc", "Sc", "Sc", "In", "P", "Pt", "Pt", "P", "Pt", "Sc", "Pt", "Sc", "Sc", "Sc", "Sc", "Sc", "Sc", "Sc", "Pt", "Pt", "Pt", "Pt", "Sc", "Sc", "Sc", "Sc", "Sc", "Sc"], "cartesian_positions_angstrom": [[-5.589, 6.763, -15.095], [-2.22, 2.901, -14.991], [0.416, 6.274, -15.002], [-5.194, 9.278, -14.672], [-3.005, 8.411, -14.757], [-4.135, 4.761, -13.92], [0.099, 1.697, -13.871], [-0.331, 4.308, -13.696], [-0.97, 7.794, -13.241], [-2.981, 10.556, -13.004], [1.877, 5.995, -12.643], [-4.193, 7.269, -12.23], [-2.133, 4.316, -11.834], [-4.745, 4.201, -11.616], [0.764, 2.948, -11.609], [-4.84, 9.788, -11.479], [0.272, 7.764, -10.87], [-2.1, 6.861, -10.55], [-1.432, 1.957, -10.374], [-6.069, 6.915, -10.082], [-0.011, 5.372, -10.179], [-4.111, 11.358, -9.878], [-4.153, 5.588, -9.76], [-2.04, 8.379, -8.207], [-6.059, 8.536, -8.036], [-1.927, 2.861, -8.006], [0.026, 4.478, -7.967], [-4.022, 10.047, -7.934], [-4.035, 4.281, -7.876], [-4.002, 5.714, -6.003], [-2.001, 7.021, -6.003], [4.002, 5.714, -6.003], [-6.003, 7.021, -6.003], [0.0, 5.714, -6.003], [2.001, 7.021, -6.003], [-4.002, 4.406, -4.002], [-2.001, 8.57, -4.002], [-4.002, 10.119, -4.002], [2.001, 2.857, -4.002], [0.0, 4.406, -4.002], [-2.001, 2.857, -4.002], [-4.002, 5.714, -2.001], [-2.001, 7.021, -2.001], [4.002, 5.714, -2.001], [-6.003, 7.021, -2.001], [0.0, 5.714, -2.001], [2.001, 7.021, -2.001], [-4.002, 4.406, 0.0], [-2.001, 8.57, 0.0], [-4.002, 10.119, 0.0], [2.001, 2.857, 0.0], [0.0, 4.406, 0.0], [-2.001, 2.857, 0.0], [-4.002, 5.714, 2.001], [-2.001, 7.021, 2.001], [4.002, 5.714, 2.001], [-6.003, 7.021, 2.001], [0.0, 5.714, 2.001], [2.001, 7.021, 2.001], [-4.002, 4.406, 4.002], [-2.001, 8.57, 4.002], [-4.002, 10.119, 4.002], [2.001, 2.857, 4.002], [0.0, 4.406, 4.002], [-2.001, 2.857, 4.002], [-4.002, 5.714, 6.003], [-2.001, 7.021, 6.003], [4.002, 5.714, 6.003], [-6.003, 7.021, 6.003], [0.0, 5.714, 6.003], [2.001, 7.021, 6.003], [-4.035, 10.039, 7.9], [-0.021, 4.382, 7.948], [-3.969, 4.407, 8.021], [-1.99, 2.801, 8.051], [-1.986, 8.563, 8.033], [-6.06, 8.519, 8.05], [-3.994, 11.308, 9.836], [-4.037, 5.853, 9.907], [-0.042, 5.484, 10.012], [1.996, 6.973, 10.131], [-6.118, 7.032, 10.109], [-1.908, 7.117, 10.164], [0.209, 8.201, 11.548], [-4.65, 9.914, 11.607], [-0.231, 3.628, 11.994], [-4.319, 4.918, 12.096], [-5.313, 7.64, 12.545], [2.863, 6.415, 12.848], [-2.119, 6.114, 12.656], [-2.774, 9.963, 13.252], [0.297, 6.558, 13.543], [-2.489, 3.668, 13.771], [-6.795, 6.694, 14.401], [-3.328, 7.546, 14.664], [-1.041, 8.27, 14.536], [-4.491, 5.173, 14.972], [1.479, 5.262, 15.116], [-0.105, 3.136, 14.993], [-1.44, 5.832, 15.788], [3.819, 5.604, 16.266], [-5.265, 7.916, 16.466], [1.107, 7.885, 16.247], [-1.962, 8.805, 17.216], [1.112, 4.742, 17.661], [-4.511, 5.347, 17.661], [-0.448, 2.436, 17.616], [-0.562, 6.8, 18.469], [-4.371, 9.572, 18.433], [-6.81, 6.201, 18.877], [-2.081, 4.468, 18.55], [2.024, 7.058, 19.813], [-3.676, 7.089, 19.707], [0.601, 3.386, 20.346], [-0.957, 9.314, 20.38]]}, "structure_relaxed_in_r2scan": {"lattice_angstrom": [[4.002, 5.714, 0.0], [-8.004, 5.714, 0.0], [1.307, 3.174, 36.112]], "species": ["Sc", "Sc", "Pt", "P", "Pt", "Pt", "Pt", "P", "Sc", "Sc", "Sc", "Sc", "Sc", "P", "Sc", "P", "Pt", "P", "P", "P", "Ga", "Ga", "Ga", "In", "In", "In", "P", "P", "P", "Ga", "P", "Ga", "P", "Ga", "P", "P", "In", "P", "In", "P", "In", "Ga", "P", "Ga", "P", "Ga", "P", "P", "In", "P", "In", "P", "In", "Ga", "P", "Ga", "P", "Ga", "P", "P", "In", "P", "In", "P", "In", "Ga", "P", "Ga", "P", "Ga", "P", "P", "P", "P", "In", "In", "In", "Ga", "Ga", "Ga", "P", "P", "P", "Sc", "P", "In", "P", "Sc", "Sc", "Sc", "In", "P", "Pt", "Pt", "P", "Pt", "Sc", "Pt", "Sc", "Sc", "Sc", "Sc", "Sc", "Sc", "Sc", "Pt", "Pt", "Pt", "Pt", "Sc", "Sc", "Sc", "Sc", "Sc", "Sc"], "cartesian_positions_angstrom": [[-5.55, 6.762, -15.104], [-2.185, 2.885, -14.993], [0.451, 6.286, -14.972], [-5.141, 9.266, -14.535], [-2.891, 8.554, -14.821], [-4.181, 4.78, -13.893], [0.102, 1.68, -13.924], [-0.34, 4.297, -13.705], [-0.976, 7.777, -13.247], [-2.973, 10.616, -12.967], [1.907, 5.98, -12.668], [-4.215, 7.324, -12.289], [-2.152, 4.304, -11.859], [-4.754, 4.152, -11.588], [0.738, 2.92, -11.633], [-4.858, 9.791, -11.427], [0.212, 7.689, -10.856], [-2.117, 6.837, -10.558], [-1.486, 1.938, -10.394], [-6.086, 6.93, -10.065], [-0.05, 5.298, -10.202], [-4.12, 11.379, -9.862], [-4.184, 5.572, -9.801], [-2.032, 8.368, -8.229], [-6.041, 8.549, -8.04], [-1.925, 2.863, -8.019], [0.028, 4.479, -7.968], [-3.999, 10.051, -7.927], [-4.036, 4.287, -7.889], [-4.002, 5.714, -6.003], [-2.001, 7.021, -6.003], [4.002, 5.714, -6.003], [-6.003, 7.021, -6.003], [0.0, 5.714, -6.003], [2.001, 7.021, -6.003], [-4.002, 4.406, -4.002], [-2.001, 8.57, -4.002], [-4.002, 10.119, -4.002], [2.001, 2.857, -4.002], [0.0, 4.406, -4.002], [-2.001, 2.857, -4.002], [-4.002, 5.714, -2.001], [-2.001, 7.021, -2.001], [4.002, 5.714, -2.001], [-6.003, 7.021, -2.001], [0.0, 5.714, -2.001], [2.001, 7.021, -2.001], [-4.002, 4.406, 0.0], [-2.001, 8.57, 0.0], [-4.002, 10.119, 0.0], [2.001, 2.857, 0.0], [0.0, 4.406, 0.0], [-2.001, 2.857, 0.0], [-4.002, 5.714, 2.001], [-2.001, 7.021, 2.001], [4.002, 5.714, 2.001], [-6.003, 7.021, 2.001], [0.0, 5.714, 2.001], [2.001, 7.021, 2.001], [-4.002, 4.406, 4.002], [-2.001, 8.57, 4.002], [-4.002, 10.119, 4.002], [2.001, 2.857, 4.002], [0.0, 4.406, 4.002], [-2.001, 2.857, 4.002], [-4.002, 5.714, 6.003], [-2.001, 7.021, 6.003], [4.002, 5.714, 6.003], [-6.003, 7.021, 6.003], [0.0, 5.714, 6.003], [2.001, 7.021, 6.003], [-4.026, 10.047, 7.892], [-0.011, 4.411, 7.961], [-3.949, 4.432, 8.01], [-1.972, 2.82, 8.055], [-1.958, 8.587, 8.031], [-6.063, 8.539, 8.051], [-3.979, 11.336, 9.824], [-4.018, 5.935, 9.863], [0.003, 5.527, 10.056], [2.011, 7.027, 10.145], [-6.114, 7.078, 10.114], [-1.849, 7.141, 10.167], [0.181, 8.333, 11.525], [-4.623, 9.848, 11.526], [-0.12, 3.658, 12.072], [-4.307, 5.07, 12.034], [-5.357, 7.625, 12.641], [2.94, 6.371, 12.736], [-2.052, 6.125, 12.661], [-2.691, 9.881, 13.106], [0.519, 6.861, 13.584], [-2.46, 3.57, 13.88], [-6.852, 6.535, 14.462], [-3.381, 7.493, 14.655], [-1.113, 8.2, 14.572], [-4.471, 5.107, 14.911], [1.348, 5.218, 15.053], [-0.13, 3.054, 15.041], [-1.527, 5.799, 15.887], [3.663, 5.545, 16.241], [-5.3, 7.809, 16.478], [1.028, 7.828, 16.402], [-1.996, 8.818, 17.216], [1.039, 4.651, 17.661], [-4.489, 5.306, 17.613], [-0.48, 2.33, 17.688], [-0.642, 6.76, 18.501], [-4.401, 9.525, 18.39], [-6.814, 6.015, 18.859], [-2.089, 4.382, 18.599], [1.998, 6.936, 19.82], [-3.67, 7.052, 19.616], [0.644, 3.166, 20.326], [-0.989, 9.18, 20.453]]}}], "notes_on_the_results": {"notes": ["in cells 1 and 2 the two interfaces together are rich in the semiconductor's anions, as the search could choose among a face's endings and add atoms; a real contact with fewer to draw on could have another barrier", "in all of its cells the two crystals have mixed, so the interface isn't abrupt: the barrier there is that of the mixed layer found, and not of the contact's own crystal and face, and the interface energy includes the heat of that reaction, as far as this thin cell and short search let it go", "the search could add or remove atoms at the chemical potentials given, as if from a reservoir, and the interface energy includes what that gained; had the two crystals been their only source, with pure elements left over or the alloy's proportions shifted, the same cells would give −0.33 J/m², or less if those elements reacted in turn"]}, "run_times": ["structure search with the learned potential PET-MAD, 2 runs (115 to 163 atoms): 593 to 878 s each on 16 vCPUs (AMD EPYC).", "r²SCAN relaxation in our DFT code, 2 runs (115 to 163 atoms): 99 to 162 s each on 16 vCPUs (AMD EPYC).", "r²SCAN single point in our DFT code (163 atoms): 661 s on 16 vCPUs (AMD EPYC).", "r²SCAN single point in our DFT code (115 atoms): 132 s on 16 vCPUs (AMD EPYC)."]}